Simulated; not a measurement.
{"formula": "Fe3O2(PO4)2", "space_group": "P2_1/c", "property": "electronic permittivity and Born charges", "method": {"name": "HSE06 perturbation theory, with the ions held, on the structure from r²SCAN+U (U = 2.5 eV on Fe), in its magnetic order and averaged over that order's domains", "program": "dft", "known_error": "In our tests of HSE06 on 15 magnetic insulators, beside four in which it gave no value or didn't finish, the electronic permittivity was typically 6% from the measured one, and no crystal's mean error was much over 10%, except in two compounds of Eu, whose values were 20 and 51% too high."}, "notes": ["The indices and the reflectance, at normal incidence, hold well below the gap and above the vibrations, and the polarisability is by Clausius and Mossotti's relation. A single permittivity is a mean over directions, and the single index and the reflectance follow from the mean electronic permittivity. The principal indices are listed lowest first, and the birefringence is their spread.", "Tensors have x along a and y in the plane of a and b, and a Born tensor is that of the atom at its site's listed position, with a row for each direction of the field. An element's sites are numbered in the structure's order.", "The structure's stability wasn't tested in HSE06.", "The remaining notes are on the crystal's structure and ground state.", "In our tests on oxides, the gap in r²SCAN with a U missed measured ones by 0.5 eV on average, and was about as often too wide as too narrow.", "r²SCAN+U can choose the wrong magnetic order, or give one to a crystal that really has none."], "caution": "Some of these results are doubtful; see the notes after them.", "values": {"electronic_permittivity": 4.66, "refractive_index": 2.16, "principal_refractive_indices": [2.021, 2.224, 2.227], "birefringence": 0.206, "reflectance_below_the_gap": 0.135, "electronic_polarisability_Å3_per_formula_unit": 22.6, "electronic_permittivity_tensor": [[4.82, 0, -0.32], [0, 4.95, 0], [-0.32, 0, 4.23]], "born_charges_e": [{"site": "Fe1", "mean": 3.94, "tensor": [[3.33, 0.06, -0.25], [0.63, 4.82, 0.3], [0.15, 0.01, 3.67]]}, {"site": "Fe2", "mean": 4.12, "tensor": [[4.09, -0.14, -0.25], [0.96, 4.25, -1.12], [-0.03, 0.12, 4.03]]}, {"site": "P", "mean": 4.84, "tensor": [[5.11, 1.09, 0.55], [-0.13, 4.94, -0.79], [-0.07, 0.69, 4.48]]}, {"site": "O1", "mean": -2.08, "tensor": [[-2.04, -0.99, -0.43], [-1.39, -2.71, -0.17], [-0.42, 0.11, -1.47]]}, {"site": "O2", "mean": -2.18, "tensor": [[-1.09, -0.15, -0.05], [0.25, -2.37, -0.69], [0.09, -0.95, -3.08]]}, {"site": "O3", "mean": -2.2, "tensor": [[-2.37, -1.02, 1.05], [-1.38, -2.15, 0.09], [0.88, 0.1, -2.06]]}, {"site": "O4", "mean": -2.15, "tensor": [[-1.57, -1.21, 0.67], [-0.59, -2.78, 1.19], [0.53, 1.04, -2.09]]}, {"site": "O5", "mean": -2.34, "tensor": [[-3.8, -1.16, -1.42], [-1.02, -1.58, -0.3], [-1.05, -0.47, -1.64]]}]}, "structure": {"cell": {"a": 7.351, "b": 7.249, "c": 7.329, "beta": 118.24}, "sites": [["Fe", "2a", 0, 0, 0], ["Fe", "4e", 0.2583, 0.2226, 0.774], ["P", "4e", 0.2541, 0.633, 0.9935], ["O", "4e", 0.0715, 0.7285, 0.4069], ["O", "4e", 0.2124, 0.5093, 0.8054], ["O", "4e", 0.2004, 0.1468, -0.0044], ["O", "4e", 0.252, 0.5168, 0.1646], ["O", "4e", 0.4527, 0.7406, 0.0668]], "relaxed_in": "r²SCAN+U (U = 2.5 eV on Fe)", "starting_structure": "a calculated one from the Materials Project"}, "ground_state": {"method": "r²SCAN+U", "program": "dft", "energy_above_hull_meV_per_atom": 59, "magnetic_order": "antiferromagnetic"}, "notes_on_the_results": {"notes": ["Where the gap without exact exchange is narrow or closed, as it is here, HSE06's electronic permittivity can be far off.", "The remaining notes are on the crystal's structure and ground state.", "Learned potentials relaxed some other structures of this formula and put them higher, and DFT didn't calculate them, so one may still be lower.", "In its magnetic order, a distortion shifts atoms by up to 0.02 Å, which is averaged out in the structure that is given."]}, "run_times": {"this_property": ["HSE06 single point (30 atoms, 3×3×3 k-mesh, spin-polarised): 13 min on 16 vCPUs (AMD EPYC).", "HSE06 DFPT permittivity and Born charges with their ground state (30 atoms, 3×3×3 k-mesh, further k-points of its own for the field's response, spin-polarised): 15 min on 32 vCPUs (AMD EPYC).", "Together these used 11 vCPU-hours."]}}